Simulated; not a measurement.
{"formula": "Sr2SnSe3", "space_group": "Immm", "property": "relaxed structure and formation energy", "method": {"name": "r²SCAN+rVV10", "program": "our DFT code", "known_error": "On compounds with a large volume per atom in our tests, it missed measured formation enthalpies by 0.06 eV per atom and volumes by 1.7% on average. Its competing phases and elements may have used any of our builds. Put on one zero, their energies agreed within 0.13 meV per atom in nine of ten, but about one magnetic run in fifty ended in another state."}, "notes": ["The values with spin–orbit coupling rest on a further run, with no atom moved. All the others leave it out.", "The hull is built from a list of measured and predicted phases of these elements, in the same method. Most of those were relaxed by a learned potential and then loosely by DFT, which in a few left the potential's cell as it was.", "A label such as Se1 counts that element's sites, in the structure's order.", "The formation energy is relative to fcc Sr (ferromagnetic in r²SCAN+rVV10, unlike the real metal; the moments lower that metal by about 8 meV per Sr atom), grey Sn and trigonal Se.", "The gap in r²SCAN+rVV10 is typically 20 to 30% too narrow, by our tests."], "caution": "Some of these results are doubtful; see the notes after them.", "structure": {"cell": {"a": 4.367, "b": 6.161, "c": 13.13}, "sites": [["Sr", "4i", 0, 0, 0.3341], ["Sn", "2a", 0, 0, 0], ["Se", "2d", 0.5, 0, 0.5], ["Se", "4j", 0.5, 0, 0.1638]], "relaxed_in": "r²SCAN+rVV10", "before_relaxation": {"source": "a calculated one from the Alexandria database", "space_group": "Immm", "cell": {"a": 4.412, "b": 6.213, "c": 13.265}, "sites": [["Sr", "4i", 0, 0, 0.3343], ["Sn", "2a", 0, 0, 0], ["Se", "2d", 0.5, 0, 0.5], ["Se", "4j", 0.5, 0, 0.164]]}}, "values": {"formation_energy_eV_per_atom": -1.713, "energy_above_hull_meV_per_atom": 38, "cohesive_energy_eV_per_atom": 4.29, "band_gap_eV": 1.52, "gap_is_direct": false, "least_direct_gap_eV": 1.63, "density_g_per_cm3": 4.99, "volume_Å3_per_atom": 29.44, "magnetic_order": "none", "formation_energy_with_spin_orbit_eV_per_atom": -1.708, "band_gap_with_spin_orbit_eV": 1.48, "least_direct_gap_with_spin_orbit_eV": 1.6, "dimensions_of_bonding": 3, "is_polar": false, "nearest_neighbours_Å": {"Sn–Se": 3.06, "Sr–Se": 3.08}, "neighbours": {"Sr": "6 Se (4 at 3.08 and 2 at 3.13 Å) [SrSe₆ octahedron]", "Sn": "6 Se (4 at 3.06 and 2 at 3.08 Å) [SnSe₆ octahedron]", "Se1": "2 Sn at 3.08 Å and 4 Sr at 3.08 Å", "Se2": "2 Sn at 3.06 Å and 4 Sr (2 at 3.08 and 2 at 3.13 Å)"}, "lowest_mixture_of_other_formulas": [{"formula": "SrSe", "space_group": "Fm-3m", "share_of_atoms": 0.667, "formation_energy_eV_per_atom": -2.388, "structure_is_from": "the Materials Project"}, {"formula": "SnSe", "space_group": "Pnma", "share_of_atoms": 0.333, "formation_energy_eV_per_atom": -0.478, "structure_is_from": "the Materials Project"}], "energy_above_that_mixture_meV_per_atom": 38}, "repeats": [{"of": "relaxation and ground state", "report": ["VASP relaxed Sr₂SnSe₃ again in r²SCAN+rVV10, from our DFT code's structure but with its own starting spins, with VASP's own PAW files and energies of the elements. Our DFT code's values are in brackets.", "It has space group Immm, with a = 4.372 Å (4.367 Å), b = 6.158 Å (6.161 Å), c = 13.142 Å (13.130 Å), and no atom shifted by more than 0.002 Å within the cell.", "Formation energy: −1.715 eV per atom (−1.713).", "Volume: 29.48 Å³ per atom (29.44).", "Gap: 1.54 eV (1.52)."], "run_times": {"this_calculation": ["The learned potential PET-OMat, finite-difference Hessian to precondition DFT's relaxation, 2 runs (6 atoms): 9 to 10 s each on 4 vCPUs (AMD EPYC)."]}}], "notes_on_the_results": {"notes": ["A learned potential took the relaxation's first steps, and DFT finished it. Its relaxation looked for no distortion of lower symmetry, except any that an order of spins or orbitals brings. A separate calculation of its harmonic phonons, in the same method, gave an imaginary mode. That may mean that the crystal would distort at 0 K. These values are for the structure as given.", "Through its 6 Se, Sr shares edges with 7 Sr and 5 Sn, and corners with 4 Sr (Sr–Se–Sr 179 to 180°) and 2 Sn. Through its 6 Se, Sn shares edges with 10 Sr and 2 Sn, and corners with 4 Sr and 2 Sn (Sn–Se–Sn 180°).", "Another structure of this formula, one from Alexandria in space group C2/c, lies 4 meV per atom below the crystal, which counts as a tie, and has nearly the same volume.", "No moments survive from a start with parallel spins.", "The band gap is indirect, from the zone-boundary point k = (0, 0.5, 0.5) to the zone-boundary point k = (0.5, 0.5, 0). The least direct gap lies at the zone-boundary point k = (0.5, 0.5, 0). Here k is in the reciprocal axes of the conventional cell."]}, "run_times": {"relaxation_and_ground_state": ["The learned potential PET-MAD, first guess at the structure, which DFT may not use (6 atoms): 13 s on 4 vCPUs (AMD EPYC).", "Our DFT code, r²SCAN+rVV10 single point, 2 runs (6 atoms, 48 k-points): 7 s and 11 s (spin-polarised) on 4 vCPUs (AMD EPYC).", "Our DFT code, r²SCAN+rVV10 relaxation (6 atoms, 48 k-points, 5 steps): 11 s on 4 vCPUs (AMD EPYC).", "Our DFT code, r²SCAN+rVV10 relaxation (6 atoms, 240 k-points, 4 steps): 6 s on 16 vCPUs (AMD EPYC).", "Our DFT code, r²SCAN+rVV10 single point with band energies, 3 runs (6 atoms, 48 k-points): from 6 s (bands at 15 k-points) to 13 s (bands at 80 k-points) on 4 vCPUs (AMD EPYC), summing to 28 s.", "Our DFT code, r²SCAN+rVV10+SOC single point with band energies (6 atoms, 48 k-points, bands at 10 k-points): 14 s on 4 vCPUs (AMD EPYC).", "Together these used 7.2 vCPU-minutes."]}}